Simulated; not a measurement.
{"formula": "AgBi3Se5", "space_group": "C2/m", "property": "relaxed structure and formation energy", "method": {"name": "r²SCAN+rVV10", "program": "dft"}, "notes": ["A learned potential took the relaxation's first steps, and DFT finished it. No distortion of lower symmetry was looked for, except any that an order of spins or orbitals brings, so the crystal may be unstable against one.", "The values with spin–orbit coupling rest on a further run, with no atom moved. All the others leave it out. In our tests on four compounds of Pb, formation energies lay 0.12 eV per atom below measured enthalpies on average without the coupling, and 0.03 below with it.", "The hull is built from a list of measured and predicted phases of these elements, in the same method. Most of those were relaxed by a learned potential and then loosely by DFT, which in a few left the potential's cell as it was.", "In our tests the cohesive energies of 22 transition metals missed by 0.4 eV per atom on average, and a compound carries its elements' errors in proportion.", "Without spin–orbit coupling, which lowers free atoms of Tl, Pb, Bi and Po, the cohesive energy is too high.", "A label such as Ag1 counts that element's sites, in the structure's order.", "The formation energy is relative to fcc Ag, rhombohedral Bi and trigonal Se.", "Our list of phases has no other structure of this formula, so none was compared.", "Its band edges weren't searched for again with spin–orbit coupling, so its gap with that may be too wide. Its two gaps alone don't show whether spin–orbit coupling has inverted the bands.", "r²SCAN+rVV10 puts Cu's and Ag's filled d levels too high, so such a compound's gap is typically 0.6 to 1.1 eV too narrow, and can close.", "With spin–orbit coupling a gap in r²SCAN+rVV10 is usually too narrow, unless the bands are inverted, so it needn't be nearer the real one than the gap without."], "caution": "Some of these results are doubtful; see the notes after them.", "structure": {"cell": {"a": 13.796, "b": 4.157, "c": 17.242, "beta": 94.49}, "sites": [["Ag", "2a", 0, 0, 0], ["Ag", "2d", 0, 0.5, 0.5], ["Bi", "4i", 0.0262, 0, 0.2835], ["Bi", "4i", 0.2407, 0, 0.6082], ["Bi", "4i", 0.2788, 0, 0.107], ["Se", "4i", 0.0738, 0, 0.8627], ["Se", "4i", 0.1359, 0, 0.4463], ["Se", "4i", 0.3408, 0, 0.7587], ["Se", "4i", 0.354, 0, 0.9651], ["Se", "4i", 0.4063, 0, 0.3569]], "relaxed_in": "r²SCAN+rVV10", "before_relaxation": {"source": "a guess, made by putting other elements into another crystal's structure, and relaxing or resizing it with learned potentials", "space_group": "C2/m", "cell": {"a": 14.023, "b": 4.198, "c": 17.303, "beta": 95.04}, "sites": [["Ag", "2a", 0, 0, 0], ["Ag", "2d", 0, 0.5, 0.5], ["Bi", "4i", 0.0257, 0, 0.2843], ["Bi", "4i", 0.2397, 0, 0.6089], ["Bi", "4i", 0.2807, 0, 0.1055], ["Se", "4i", 0.0746, 0, 0.8635], ["Se", "4i", 0.139, 0, 0.4445], ["Se", "4i", 0.3442, 0, 0.7575], ["Se", "4i", 0.3519, 0, 0.9643], ["Se", "4i", 0.4077, 0, 0.3577]]}}, "values": {"formation_energy_eV_per_atom": -0.387, "energy_above_hull_meV_per_atom": 4, "cohesive_energy_eV_per_atom": 3.09, "band_gap_eV": 0.48, "gap_is_direct": false, "least_direct_gap_eV": 0.54, "density_g_per_cm3": 7.61, "volume_Å3_per_atom": 27.38, "magnetic_order": "none", "formation_energy_with_spin_orbit_eV_per_atom": -0.303, "band_gap_with_spin_orbit_eV": 0.15, "least_direct_gap_with_spin_orbit_eV": 0.15, "dimensions_of_bonding": 3, "is_polar": false, "nearest_neighbours_Å": {"Ag–Se": 2.65, "Bi–Se": 2.73}, "neighbours": {"Ag1": "6 Se (2 at 2.65 and 4 at 2.92 Å) [AgSe₆ octahedron, uneven bonds, angles 83 to 97°]", "Ag2": "6 Se (2 at 2.69 and 4 at 2.99 Å) [AgSe₆ octahedron, uneven bonds]", "Bi1 and Bi2": "6 Se at 2.78 to 3.08 Å [BiSe₆ octahedron, uneven bonds, angles 82 to 98°]", "Bi3": "5 Se (1 at 2.73, 2 at 2.93 and 2 at 2.98 Å)", "Se1": "1 Ag at 2.65 Å and 3 Bi (1 at 2.78 and 2 at 2.93 Å)", "Se2": "4 Bi (2 at 2.89, 1 at 3.04 and 1 at 3.08 Å) and 2 Ag at 2.99 Å", "Se3": "3 Bi (1 at 2.84 and 2 at 2.90 Å)", "Se4": "3 Bi (1 at 2.73 and 2 at 2.98 Å) and 2 Ag at 2.92 Å", "Se5": "1 Ag at 2.69 Å and 4 Bi at 3.00 Å"}, "lowest_mixture_of_other_formulas": [{"formula": "Bi2Se3", "space_group": "R-3m", "share_of_atoms": 0.556, "formation_energy_eV_per_atom": -0.439, "structure_is_from": "the Materials Project"}, {"formula": "AgBiSe2", "space_group": "R-3m", "share_of_atoms": 0.444, "formation_energy_eV_per_atom": -0.33, "structure_is_from": "the Materials Project"}], "energy_above_that_mixture_meV_per_atom": 4}, "notes_on_the_results": {"notes": ["With a gap as narrow as this crystal's, r²SCAN+rVV10 can put the wrong valley lowest, as it does in Ge.", "Through its 6 Se, Ag1 shares edges with 2 Ag and 6 Bi, and corners with 6 Bi. Through its 6 Se, Ag2 shares edges with 2 Ag and 10 Bi, and corners with 4 Bi. Through its 6 Se, Bi1 shares edges with 2 Ag and 5 Bi, and corners with 1 Ag and 5 Bi (Bi–Se–Bi 117 to 179°). Through its 6 Se, Bi2 shares edges with 3 Ag and 7 Bi, and corners with 2 Ag and 3 Bi (Bi–Se–Bi 166 to 179°). Through its 5 Se, Bi3 shares edges with 3 Ag and 4 Bi, and corners with 2 Ag and 2 Bi (Bi–Se–Bi 117°).", "The relaxed crystal is itself among the listed phases, one built by analogy with a form of AgBi₃S₅.", "No moments survive from a start with parallel spins.", "The band gap is indirect, from the zone-boundary point k = (1, 0, 0) to a point near k = (0.93, 0, −0.5). At their nearest, the two edges' k-points lie 0.18 Å⁻¹ apart. The least direct gap lies at a point near k = (0.93, 0, 0.33). Here k is in the reciprocal axes of the conventional cell."], "on_the_method": {"known_error": "On compounds with a large volume per atom in our tests, it missed measured formation enthalpies by 0.06 eV per atom and volumes by 1.7% on average. Its competing phases and elements may have used any of our builds. Put on one zero, their energies agreed within 0.13 meV per atom in nine of ten, but about one magnetic run in fifty ended in another state."}}, "run_times": {"relaxation_and_ground_state": ["The learned potential PET-MAD, first guess at the structure, which DFT may not use (18 atoms): 14 s on 4 vCPUs (AMD EPYC).", "r²SCAN+rVV10 single point, 3 runs (18 atoms): from 11 s (24 k-points, spin-polarised) to 17 s (96 k-points) on 16 vCPUs, summing to 44 s.", "r²SCAN+rVV10 single point (18 atoms, 24 k-points): 19 s on 4 vCPUs (AMD EPYC).", "r²SCAN+rVV10 relaxation (18 atoms, 48 k-points, 7 steps): 25 s on 16 vCPUs (AMD EPYC).", "r²SCAN+rVV10 single point with band energies, 2 runs (18 atoms, 48 k-points): 19 s (bands at 39 k-points) and 47 s (bands at 110 k-points) on 16 vCPUs (AMD EPYC).", "r²SCAN+rVV10+SOC single point with band energies (18 atoms, 24 k-points, bands at 13 k-points): 30 s on 16 vCPUs (AMD EPYC).", "Together these used 46 vCPU-minutes."]}}